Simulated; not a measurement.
{"material": "amorphous Si₄O₅N₂", "defect": "interstitial Cl", "method": "These results are calculated by density functional theory, in the hybrid HSE06 unless a key names another functional. The film is modelled by 6 periodic cells, with no surface, which were chosen from 32 for a low energy, a wide gap and few dangling bonds. First learned NEP potentials quenched them from the melt at about 4 K/ps and a chosen density, with springs against gas molecules, and the learned PET-MAD-S 1.6 annealed those. r²SCAN then aged each by keeping whichever of over 100 local disturbances lowered it, and r²SCAN+rVV10 relaxed it to zero stress. Plain r²SCAN then relaxed its atoms once more. Each site is a random hollow of a cell. The film only relaxes about the defect, and isn't melted or annealed with it, so an impurity that was there during growth may be bonded otherwise. The search can move the defect by a bond or more, and to another place at each charge. Our plane-wave PAW DFT code relaxed each charge at fixed volume and spin, first in r²SCAN (500 eV) from distorted starts and from the neighbouring charges' structures, and then in HSE06 (450 eV) from the best of those, at the k-point (¼, ¼, ¼), with Γ too for the band edges. Spin–orbit coupling and zero-point motion are left out. Charged cells have Kumagai and Oba's correction, and vertical levels that of Gake et al., both in our own code, with the film's dielectric constants from perturbation theory in r²SCAN, at Γ in one to three of its cells.", "known_error": "In our tests, mostly on vacancies, H and main-group guests in oxides and nitrides, a site's thermodynamic level in HSE06 moved by 0.05 eV in VASP at the same structures (root mean square), by 0.2 in a cell four times as large, and by 0.2 with 60% more starts, which moved a mean of six sites by 0.1. Most hardly moved, and a few by 1 eV or more. Those starts moved HSE06's vertical levels by 0.4 eV, and formation energies in both HSE06 and r²SCAN by 0.2, apart from two sites in Si₃N₄. Where we compared them, HSE06's gaps of such cells lay from about 1.5 eV under measured ones (SiO₂ and AlN) to about 1 over (Nb₂O₅), so whether a level near an edge is in a real film's gap isn't settled.", "check_against_measurements": "We found no measured level of an identified defect in an amorphous nitride. In HSE06, eleven vertical levels in amorphous oxides were 0.9 eV from measured absorption, photoemission and detrapping energies (root mean square), which misses our bar of 0.6, though an absorption also has the attraction that these leave out. The error in a change was 1.2 eV, against 2.1 for predicting none. HSE06's thermodynamic levels in two silicate glasses failed against redox potentials in melts: under 80% of pairs were in order, and changes were worse than predicting none. A melt compensates each charge and these cells don't, and the errors follow the defect's charge, by about 1 eV for each unit.", "warnings": ["Some of these results are doubtful; see the notes after them."], "definitions": "A level is the Fermi level at which two relaxed charges are equal in energy, whatever barrier lies between them. A vertical level keeps the atoms of its first charge, and has no attraction between electron and hole. Each method's edges are its own highest filled and lowest empty levels of the same cell with nothing added. They can be tail states, and they and the film's own traps can lie on the miscoordinated atoms that a fast quench leaves. U is the level at which a charge gains an electron less that at which it loses one. It is given only at sites where every carrier is on or beside the defect, so its mean needn't be the difference of the mean levels. A carrier counts as spread if under about half of it lies in a sphere of 15 atoms' volume. So small a cell can't hold a shallow, hydrogen-like state. A state with no unpaired electron is spin-restricted. Each method has its own state of each charge, which is the lowest that it found, except that one with a spread carrier has to be 0.7 eV lower to count, and one with a carrier trapped elsewhere 0.5 eV. Charges that weren't tried can be lower, as the film itself can trap further carriers. A bond is any contact within 0.45 Å of the covalent radii's sum that no third atom bridges at over 80°. Formation energies have the Fermi level at the method's own valence edge, and exchange atoms with Cl₂ molecules. They leave out what the glass itself gained, where undoing the defect shows a gain.", "charges_tried": ["+1", "0", "−1"], "sites": 6, "levels": [{"charges": "+1/0", "above_valence_edge_in_hse06_ev": {"mean": 1.05, "standard_deviation": 0.36, "sites": 6}, "below_conduction_edge_in_hse06_ev": {"mean": 4.41, "standard_deviation": 0.2, "sites": 6}, "above_valence_edge_by_site_in_hse06_ev": [1.55, 0.87, 1.03, 1.2, 0.48, 1.16], "above_valence_edge_where_all_carriers_are_on_or_beside_the_defect_in_hse06_ev": {"mean": 1.05, "standard_deviation": 0.4, "sites": 5}, "above_valence_edge_in_r2scan_ev": {"mean": 0.14, "standard_deviation": 0.36, "sites": 6}, "notes_on_hse06": ["At 1 of the 6 sites a carrier lies mainly on the film's atoms beyond the defect's first neighbours at charge +1 and 0, in a trap that the film has anyway or that the defect made.", "At 1 of the 6 sites the spin changes on the atoms beside the Cl, and hardly on the Cl itself."]}, {"charges": "0/−1", "above_valence_edge_in_hse06_ev": {"mean": 1.46, "standard_deviation": 0.36, "sites": 6}, "below_conduction_edge_in_hse06_ev": {"mean": 3.99, "standard_deviation": 0.19, "sites": 6}, "above_valence_edge_by_site_in_hse06_ev": [1.93, 1.23, 1.44, 1.5, 0.93, 1.75], "above_valence_edge_where_all_carriers_are_on_or_beside_the_defect_in_hse06_ev": {"mean": 1.47, "standard_deviation": 0.4, "sites": 5}, "above_valence_edge_in_r2scan_ev": {"mean": 0.88, "standard_deviation": 0.33, "sites": 6}, "notes_on_hse06": ["At 1 of the 6 sites a carrier lies mainly on the film's atoms beyond the defect's first neighbours at charge 0, in a trap that the film has anyway or that the defect made.", "At 1 of the 6 sites the spin changes on the atoms beside the Cl, and hardly on the Cl itself."]}], "vertical_levels": [{"from_charge": "+1", "to_charge": "0", "above_valence_edge_in_hse06_ev": {"mean": 4.59, "standard_deviation": 0.43, "sites": 5}, "below_conduction_edge_in_hse06_ev": {"mean": 0.94, "standard_deviation": 0.57, "sites": 5}, "above_valence_edge_by_site_in_hse06_ev": [4.64, 3.99, null, 4.36, 5.11, 4.84], "notes_on_hse06": ["At 1 of the 6 sites there is no value, as a carrier lay away from the defect, the orbital nearest the gap wasn't the defect's, the changed state wasn't found on it, or a calculation failed. The mean leaves such sites out.", "At 1 of the 6 sites it lies within the conduction band."]}, {"from_charge": "0", "to_charge": "+1", "above_valence_edge_in_hse06_ev": {"mean": -0.62, "sites": 1}, "below_conduction_edge_in_hse06_ev": {"mean": 6.57, "sites": 1}, "above_valence_edge_by_site_in_hse06_ev": [-0.62, null, null, null, null, null], "notes_on_hse06": ["At 1 of the 6 sites it lies within the valence band.", "At 5 of the 6 sites there is no value, as a carrier lay away from the defect, the orbital nearest the gap wasn't the defect's, the changed state wasn't found on it, or a calculation failed. The mean leaves such sites out."]}, {"from_charge": "0", "to_charge": "−1", "above_valence_edge_in_hse06_ev": {"mean": 3.13, "standard_deviation": 0.65, "sites": 5}, "below_conduction_edge_in_hse06_ev": {"mean": 2.41, "standard_deviation": 0.36, "sites": 5}, "above_valence_edge_by_site_in_hse06_ev": [3.85, 3.14, null, 3.34, 2.08, 3.22], "notes_on_hse06": ["At 1 of the 6 sites there is no value, as a carrier lay away from the defect, the orbital nearest the gap wasn't the defect's, the changed state wasn't found on it, or a calculation failed. The mean leaves such sites out."]}, {"from_charge": "−1", "to_charge": "0", "above_valence_edge_in_hse06_ev": {"mean": 0.4, "sites": 1}, "below_conduction_edge_in_hse06_ev": {"mean": 5.54, "sites": 1}, "above_valence_edge_by_site_in_hse06_ev": [0.4, null, null, null, null, null], "notes_on_hse06": ["At 5 of the 6 sites there is no value, as a carrier lay away from the defect, the orbital nearest the gap wasn't the defect's, the changed state wasn't found on it, or a calculation failed. The mean leaves such sites out."]}], "u_by_charge_in_hse06_ev": {"0": {"mean": 0.41, "standard_deviation": 0.11, "sites": 5}}, "states_in_hse06": [{"charge": "+1", "sites_by_where_its_carriers_lie": {"on or beside the defect": 5, "some trapped elsewhere in the film": 1}, "sites_where_it_is_the_lowest_of_the_charges_tried_somewhere_in_the_gap": 6, "sites_by_unpaired_electrons": {"0": 6}, "sites_with_a_new_bond_between_anions": {"Cl–N": 5, "N–N": 1}, "the_guests_spin_and_bonds_are_of": "the 5 of these sites with no carrier elsewhere", "bonds_of_the_added_Cl": {"N": {"mean_number": 1.0, "mean_length_angstrom": 1.76}}, "formation_energy_in_hse06_ev": {"mean": 0.15, "standard_deviation": 0.5, "sites": 6}, "formation_energy_in_r2scan_ev": {"mean": 0.65, "standard_deviation": 0.47, "sites": 6}}, {"charge": "0", "sites_by_where_its_carriers_lie": {"on or beside the defect": 5, "some trapped elsewhere in the film": 1}, "sites_where_it_is_the_lowest_of_the_charges_tried_somewhere_in_the_gap": 6, "sites_by_unpaired_electrons": {"1": 6}, "sites_by_element_with_most_spin": {"Cl": 3, "N": 3}, "the_guests_spin_and_bonds_are_of": "the 5 of these sites with no carrier elsewhere", "spin_on_the_added_Cl_where_the_state_has_unpaired_electrons": {"mean": 0.48, "standard_deviation": 0.31, "sites": 5}, "bonds_of_the_added_Cl": {"Si": {"mean_number": 0.4, "mean_length_angstrom": 2.14}}, "formation_energy_in_hse06_ev": {"mean": 1.2, "standard_deviation": 0.36, "sites": 6}, "formation_energy_in_r2scan_ev": {"mean": 0.79, "standard_deviation": 0.37, "sites": 6}}, {"charge": "−1", "sites_where_it_is_the_lowest_of_the_charges_tried_somewhere_in_the_gap": 6, "sites_by_unpaired_electrons": {"0": 6}, "bonds_of_the_added_Cl": {"Si": {"mean_number": 1.0, "mean_length_angstrom": 2.21}}, "formation_energy_in_hse06_ev": {"mean": 2.66, "standard_deviation": 0.52, "sites": 6}, "formation_energy_in_r2scan_ev": {"mean": 1.68, "standard_deviation": 0.51, "sites": 6}}], "film": {"cells": 6, "atoms_in_a_cell": {"N": 20, "O": 50, "Si": 40}, "atoms_of_all_its_cells_by_number_of_bonds_in_r2scan": {"N": {"2": 3, "3": 117}, "O": {"2": 298, "3": 2}, "Si": {"3": 1, "4": 239}}, "density_in_r2scan_rvv10_g_per_cm3": 2.5, "static_dielectric_constant_in_r2scan": 4.69, "electronic_dielectric_constant_in_r2scan": 2.55, "gap_in_hse06_ev": 5.45, "gap_in_r2scan_ev": 4.48, "cells_found_to_trap_one_hole_stably_with_nothing_added_in_hse06": "6 of 6", "level_of_that_hole_above_valence_edge_in_hse06_ev": {"mean": 0.21, "standard_deviation": 0.18, "sites": 6}, "cells_found_to_trap_one_electron_stably_with_nothing_added_in_hse06": "6 of 6", "level_of_that_electron_above_valence_edge_in_hse06_ev": {"mean": 4.62, "standard_deviation": 0.86, "sites": 6}}, "notes_on_the_results": {"warnings": ["HSE06 often shares a hole between two O in silica, as at five of our six sites of Al there, where spin resonance finds it on one."]}, "run_times": ["a batch of r²SCAN relaxations in our DFT code, 95 runs (110 to 111 atoms): 12 to 1,186 s each on 16 vCPUs (AMD EPYC, Intel Xeon).", "a batch of r²SCAN single points in our DFT code, 6 runs (110 atoms): 8 to 16 s each on 16 vCPUs (AMD EPYC).", "a batch of HSE06 relaxations in our DFT code, 33 runs (2 to 111 atoms): 10 to 818 s each on 16 vCPUs (AMD EPYC).", "a batch of HSE06 single points in our DFT code, 11 runs (110 to 111 atoms): 26 to 3,740 s each on 16 vCPUs (AMD EPYC)."]}